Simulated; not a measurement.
{"formula": "Bi4GeS7", "space_group": "P-3m1", "property": "surface energy and band edges", "of": {"face": "(0 0 0 1)", "terminations": ["S, with Bi at 1.45 Å, S at 3.34 Å and Ge at 4.83 Å beneath it as cut", "S, with Bi at 1.45 Å, S at 3.33 Å and Bi at 5.20 Å beneath it as cut"]}, "method": {"name": "r²SCAN+rVV10 on a slab, with HSE06 for the band edges that are marked so", "program": "dft", "known_error": "In our tests on ten faces, ionisation energies were on average 0.4 eV off in HSE06 and 0.8 in r²SCAN, and up to 1.1 and 1.7 too low (MgO), and seven faces' affinities 0.3 and 0.4 eV off on average, and up to 0.9 and 1.2; the surface energy is untested."}, "notes": ["Layers, chains or molecules can stay where the learned potential left them, with forces under the limit, so the outer atoms' moves are unsure.", "The cut breaks no bond between nearest neighbours.", "The slab's two sides differ, so its energy and stress are their means, and any pair of numbers is in the order of the terminations.", "The slab is bare and stoichiometric. A learned potential (PET-OMat) chose its cut and starting positions, from which r²SCAN+rVV10 relaxed it, with its middle held. A reconstruction may have been missed.", "The remaining notes are on the crystal's structure and ground state.", "The ground state's two gaps alone don't show whether spin–orbit coupling has inverted the bands.", "Without spin–orbit coupling, the gap in r²SCAN+rVV10 of a compound of Pb, Bi or Po can be far wider than the real one, as it is in PbTe and Bi₂Te₃.", "With spin–orbit coupling a gap in r²SCAN+rVV10 is usually too narrow, unless the bands are inverted, so it needn't be nearer the real one than the gap without."], "caution": "Some of these results are doubtful; see the notes after them.", "values": {"mean_surface_energy_J_per_m2": 0.14, "cleavage_energy_meV_per_A2": 18.0, "ionisation_energy_eV": [6.19, 6.2], "electron_affinity_eV": [5.23, 5.24], "ionisation_energy_hse06_eV": [6.39, 6.4], "electron_affinity_hse06_eV": [5.14, 5.15], "mean_tensile_surface_stress_averaged_over_directions_N_per_m": 0.1, "outer_atoms_move_out_from_slab_middle_A": [{"S": 0.0}, {"S": 0.01}]}, "structure": {"cell": {"a": 3.984, "c": 21.875}, "sites": [["Bi", "2d", "1/3", "2/3", 0.1546], ["Bi", "2d", "1/3", "2/3", 0.4142], ["Ge", "1a", 0, 0, 0], ["S", "1b", 0, 0, 0.5], ["S", "2c", 0, 0, 0.2208], ["S", "2d", "1/3", "2/3", 0.652], ["S", "2d", "1/3", "2/3", 0.9321]], "relaxed_in": "r²SCAN+rVV10", "starting_structure": "a calculated one, made by putting other elements into a structure from the Materials Project or the Crystallography Open Database and relaxing it with the learned potential PET-OMat", "slab": {"atoms": 24, "thickness_A": 43.7, "surface_cell": {"a": 3.98, "b": 3.98, "gamma": 120.0}}}, "ground_state": {"method": "r²SCAN+rVV10", "program": "dft", "energy_above_hull_meV_per_atom": 55, "magnetic_order": "none"}, "notes_on_the_results": {"notes": ["The values leave out spin–orbit coupling, which takes the crystal's gap from 0.96 to 0.43 eV, and can move both band edges. If it inverts the bands, the real face may have states that cross the gap."]}, "run_times": {"this_property": ["The learned potential PET-OMat, first guess at the structure, which DFT may not use (12 atoms): 10 s on 4 vCPUs (AMD EPYC).", "The learned potential PET-OMat, screening and relaxations of candidate slabs (at most 128 atoms, 14 faces): 8.9 min on 16 vCPUs (AMD EPYC).", "r²SCAN+rVV10 single point, 2 runs (24 atoms, 64 k-points, cell with vacuum): 12 to 13 s each on 16 vCPUs (AMD EPYC).", "r²SCAN+rVV10 single point, 3 runs (12 atoms): from 9 s (25 k-points, cell with vacuum) to 13 s (64 k-points, cell with vacuum) on 4 vCPUs (AMD EPYC), summing to 33 s.", "r²SCAN+rVV10 relaxation in a fixed cell, 2 runs (36 k-points, cell with vacuum, 4 steps): 9 s (12 atoms) and 25 s (24 atoms) on 16 vCPUs (AMD EPYC).", "r²SCAN+rVV10 single point with band energies (24 atoms, 64 k-points, bands at 16 k-points, cell with vacuum): 17 s on 16 vCPUs (AMD EPYC).", "r²SCAN+rVV10 single point with band energies, 2 runs (12 atoms, bands at 1 k-point): 10 s (98 k-points) and 10 s (144 k-points) on 4 vCPUs (AMD EPYC).", "HSE06 single point with band energies (12 atoms, 98 k-points, bands at 2 k-points): 46 s on 16 vCPUs (AMD EPYC).", "HSE06 single point (12 atoms, 25 k-points, cell with vacuum): 24 s on 16 vCPUs (AMD EPYC).", "Together these used 3.1 vCPU-hours."]}}